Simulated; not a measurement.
{"formula": "Ba6AgZn5", "space_group": "Cmmm", "property": "plasma frequency and Fermi velocity", "method": {"name": "r²SCAN", "program": "The DFT code and BoltzTraP2 26.3.1", "known_error": "In our tests on 28 metals, its plasma frequencies missed the measured ones by 13% in the median and were mostly too high, most of all in the magnets Fe and FeSn, at 1.7 and 2.6 times the measured."}, "notes": ["BoltzTraP2 interpolated the bands from 4232 irreducible k-points. The sums over the Fermi surface are at 300 K, without spin–orbit coupling. The plasma frequency is Drude's, unscreened. All electrons are taken to have one mean free path λ, which isn't calculated. Correlations that make electrons heavier are left out."], "values": {"plasma_frequency_eV": 3.7, "rms_fermi_velocity_1e5_m_per_s": 4.8, "resistivity_times_mean_free_path_1e-16_ohm_m2": 18.3, "lowest_plasma_frequency_eV": 3.58, "highest_plasma_frequency_eV": 3.86, "resistivity_times_mean_free_path_along_best_axis_1e-16_ohm_m2": 16.2, "resistivity_times_mean_free_path_along_worst_axis_1e-16_ohm_m2": 20.6}, "structure": {"cell": {"a": 5.769, "b": 17.368, "c": 8.14}, "sites": [["Ba", "4k", 0, 0, 0.2508], ["Ba", "8n", 0, 0.3338, 0.2517], ["Ag", "2b", 0.5, 0, 0], ["Zn", "2c", 0.5, 0, 0.5], ["Zn", "4i", 0, 0.1731, 0], ["Zn", "4j", 0, 0.1653, 0.5]], "relaxed_in": "r²SCAN", "starting_structure": "a calculated one from the Alexandria database"}, "ground_state": {"method": "r²SCAN", "program": "dft", "energy_above_hull_meV_per_atom": 37, "magnetic_order": "none"}, "notes_on_the_results": {"notes": ["The plasma frequency is 3.86 eV along a, 3.64 along b and 3.58 along c, with a root mean square of 3.70. On their own k-mesh, these sums have 0.77 states per eV and atom at the Fermi level.", "The resistivity times λ is 16.2 × 10⁻¹⁶ Ω m² along a, 18.8 along b and 20.6 along c, with a harmonic mean of 18.3."]}, "run_times": {"this_property": ["r²SCAN single point with band energies, 13 runs (12 atoms, 144 k-points): from 14 s (bands at 42 k-points) to 89 s (bands at 1,411 k-points) on 16 vCPUs (AMD EPYC), summing to 9.9 min.", "BoltzTraP2, band interpolation and Boltzmann transport, 5 runs (12 atoms, 10 bands): from 3 s (42 irreducible k-points) to 21 s (1,575 irreducible k-points) on 4 vCPUs (AMD EPYC), summing to 39 s.", "BoltzTraP2, band interpolation and Boltzmann transport (12 atoms, 10 bands, 4,232 irreducible k-points): 59 s on 32 vCPUs (AMD EPYC).", "Together these used 3.2 vCPU-hours."]}}